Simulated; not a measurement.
{"formula": "NaEuPS4", "space_group": "P2_1/m", "property": "magnetic ground state among collinear orders", "method": {"name": "r²SCAN", "program": "dft", "known_error": "On compounds whose moments are Eu's in our tests, it told rightly whether a magnet has a net moment or is an antiferromagnet in 40 of 65, gave a net moment to 25 of the 51 antiferromagnets, and gave moments to all 6 that have no magnetic order. Its competing phases and elements may have used any of our builds. Put on one zero, their energies agreed within 0.13 meV per atom in nine of ten, but about one magnetic run in fifty ended in another state."}, "notes": ["The moments are spins alone, and a site's is that within a sphere whose radius is about 0.4 of its atom's shortest bond.", "r²SCAN can make the volume of a compound of divalent Eu 5% too small.", "r²SCAN puts europium's filled 4f states too high, so the real gap may be much wider than r²SCAN's."], "caution": "Some of these results are doubtful; see the notes after them.", "structure": {"cell": {"a": 6.508, "b": 6.556, "c": 8.225, "beta": 104.73}, "sites": [["Na", "2e", 0.2309, 0.25, 0.0451], ["Eu", "2e", 0.2234, 0.25, 0.546], ["P", "2e", 0.7828, 0.25, 0.7059], ["S", "2e", 0.5763, 0.25, 0.853], ["S", "2e", 0.6377, 0.25, 0.4533], ["S", "4f", 0.0171, 0.5029, 0.2455]], "relaxed_in": "r²SCAN", "starting_structure": "a calculated one from the Open Quantum Materials Database"}, "values": {"magnetic_order": "ferromagnetic", "kind_of_order_is_decided_in_this_method": false, "net_moment_μB_per_formula_unit": 7.0, "magnetisation_T": 0.48, "site_moments_μB": {"Eu": 6.84}, "list_of_orders": [{"order": "parallel spins", "energy_meV_per_magnetic_atom": 0}, {"order": "spins opposed in none of the Eu–Eu pairs at 4.32 Å, none at 5.07 Å, none at 6.51 Å, none at 6.56 Å and all at 8.11 Å", "energy_meV_per_magnetic_atom": 0.1}, {"order": "spins opposed in none of the Eu–Eu pairs at 4.32 Å, all at 5.07 Å, all at 6.51 Å, none at 6.56 Å and all at 8.11 Å", "energy_meV_per_magnetic_atom": 1.1}, {"order": "spins opposed in none of the Eu–Eu pairs at 4.32 Å, all at 5.07 Å, all at 6.51 Å, none at 6.56 Å and none at 8.11 Å", "energy_meV_per_magnetic_atom": 1.1}, {"order": "spins opposed in half of the Eu–Eu pairs at 4.32 Å, half at 5.07 Å, all at 6.51 Å, all at 6.56 Å and half at 8.11 Å", "energy_meV_per_magnetic_atom": 2.2}]}, "ground_state": {"method": "r²SCAN", "program": "dft", "energy_above_hull_meV_per_atom": 10}, "notes_on_the_results": {"notes": ["By their coarse meshes of k-points, the list's energies can be several meV off.", "The crystal lies 10 meV per atom above another structure of this formula, one from our own calculations in space group Ama2.", "The magnetic order is undecided, since the lowest states are too close to rank with confidence. One of them has opposed spins and no net moment, and the values are for another. The pairs that S bridges at over 140° are Eu–S–Eu at 6.51 Å (154°) and 6.56 Å (149°).", "This is the lowest state found from ten collinear starts. The list's distances and energies, per Eu, are from rougher runs with fewer k-points, on the structure relaxed from parallel spins. With the full k-points, and relaxed only where that promised a gain, the best other state lies 0.1 meV per Eu higher. In the rougher runs, an opposed order at +2.2 meV per Eu has a gap in r²SCAN that is 0.06 eV wider than parallel spins'. The list leaves out further states, from +1.7 up."]}}